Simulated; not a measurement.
{"formula": "Pd3Pb2S2", "space_group": "R-3m", "property": "Bader charges", "method": {"name": "r²SCAN, with Bader's analysis of the density", "program": "our DFT code", "known_error": "In our tests on over 100 crystals, our DFT code's and VASP's mean charges of an element differed by 0.01 e in the median, and by about 0.3 e at most, in perchlorates, where our DFT code's match a calculation with all the electrons."}, "notes": ["A Bader charge is not an oxidation state: in a salt it's usually smaller, and in an alloy it also counts how the atoms share the space.", "Our own script averages the atoms' charges, and gives any maximum of the density on a bond between two like atoms of a non-metal or metalloid to those atoms.", "Electrons between the atoms, as in an electride, count as an atom's unless the density has a maximum there.", "The values leave out spin–orbit coupling."], "caution": "The crystal's structure or ground state is in some doubt; see the notes after the results.", "structure": {"cell": {"a": 6.034, "c": 13.865}, "sites": [["Pd", "9d", 0.5, 0, 0.5], ["Pb", "3a", 0, 0, 0], ["Pb", "3b", 0, 0, 0.5], ["S", "6c", 0, 0, 0.2802]], "relaxed_in": "r²SCAN", "starting_structure": "a calculated one from the Open Quantum Materials Database"}, "values": {"mean_charges_e": {"Pd": -0.07, "Pb": 0.75, "S": -0.64}, "mean_basin_volumes_Å3": {"Pd": 18.0, "Pb": 23.6, "S": 22.2}}, "ground_state": {"method": "r²SCAN", "program": "our DFT code", "energy_above_hull_meV_per_atom": 9, "magnetic_order": "none"}, "notes_on_the_results": {"notes": ["The remaining notes are on the crystal's structure and ground state.", "The crystal lies 9 meV per atom above another structure of this formula, one built by analogy with a form of Pd₃Pb₂Te₂, in space group Pmmn."]}, "run_times": {"this_property": ["Our DFT code, r²SCAN single point with Bader charges (7 atoms, 676 k-points): 14 s on 4 vCPUs (AMD EPYC)."]}}